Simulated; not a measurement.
{"formula": "Y2SnS4", "space_group": "Fd-3m", "property": "refractive index and optical absorption", "method": {"name": "r²SCAN+rVV10 by independent particles, moved to HSE06's gap, without excitons, local fields, phonons or spin–orbit coupling", "program": "dft", "known_error": "In our tests on 54 crystals with direct gaps over 1.2 eV, it missed the refractive index measured below the gap by 3% on average, while Abbe numbers were about a quarter too high, and absorption near the edge was often only half the measured."}, "notes": ["The onsets share the error of HSE06's gap. In our tests on 150 semiconductors to which it gave 1 to 4 eV, HSE06 missed the measured gap by 0.3 eV on average, and was up to about 1 eV too narrow in ionic ones.", "Coordinates of k are in the reciprocal axes of the conventional cell.", "The remaining notes are on the crystal's structure and ground state.", "The gap in r²SCAN+rVV10 is typically 20 to 30% too narrow, by our tests."], "caution": "Some of these results are doubtful; see the notes after them.", "values": {"refractive_index_at_long_wavelengths": 2.7, "electronic_permittivity": 7.3, "refractive_index_at_589_nm": 4.16, "abbe_number": null, "onset_of_direct_absorption_at_1_per_μm_eV": 2.04, "onset_above_band_gap_eV": 0.09, "onset_of_direct_absorption_at_10_per_μm_eV": 2.06, "direct_absorption_at_589_nm_per_μm": 21, "efficiency_of_an_ideal_solar_cell_0.5_μm_thick_by_direct_absorption_percent": 20.7}, "structure": {"origin_choice": 2, "cell": {"a": 11.499}, "sites": [["Y", "16c", 0, 0, 0], ["Sn", "8b", 0.375, 0.375, 0.375], ["S", "32e", 0.2379, 0.2379, 0.2379]], "relaxed_in": "r²SCAN+rVV10", "starting_structure": "a calculated one from the Alexandria database"}, "ground_state": {"method": "r²SCAN+rVV10", "program": "dft", "energy_above_hull_meV_per_atom": 93, "magnetic_order": "none"}, "notes_on_the_results": {"notes": ["Every transition is moved up by 0.41 eV, which makes the least direct gap 2.04 eV, as in HSE06. The band gap in HSE06 is 1.95 eV, and without phonons nothing is absorbed between the two.", "The transition across r²SCAN+rVV10's least direct gap, at a point near k = (1, 0.24, 0.24), is allowed: its Kane energy 2|p|²/m is 1.57 eV, as a mean over polarisations.", "Up to 9 eV, the mean ε₂, smoothed by 0.1 eV, has peaks of 8.7 at 2.2 eV, 6.7 at 4.4 eV, 9.1 at 5.7 eV and 7.9 at 7.5 eV.", "Light of 589 nm lies above the direct gap, so the index there is the real part of a complex one, which we haven't tested and which can change fast with the wavelength. The index doesn't rise from 656 nm to 486, where it is 3.36 and 2.50, so it has no Abbe number.", "Sunlight (AM1.5G) offers 15.8 mA/cm² above the band gap of 1.95 eV, of which a film 500 nm thick on a mirror, with no reflection at its front, absorbs 13.7 by direct transitions. With only the radiative loss of a perfect absorber with that gap, a film's efficiency would be 20.7%."]}, "run_times": {"this_property": ["HSE06 single point with band energies (14 atoms, 4×4×4 k-mesh, bands at 2 k-points): 28 s on 16 vCPUs (AMD EPYC).", "r²SCAN+rVV10 single point with independent-particle optics (14 atoms, 4×4×4 k-mesh, 149 bands, k·p interpolation between the k-points): 54 s on 4 vCPUs (AMD EPYC).", "r²SCAN+rVV10 single point with independent-particle optics (14 atoms, 4×4×4 k-mesh, 1 k-point for the optics, 46 empty bands): 27 s on 4 vCPUs (AMD EPYC).", "Together these used 13 vCPU-minutes."]}}